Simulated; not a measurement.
{"formula": "KNaCo2Br8", "space_group": "P1", "property": "effective masses", "method": {"name": "r²SCAN+U+rVV10 without spin–orbit coupling or phonons, as the bare bands' conductivity masses, averaged over each edge's carriers at 300 K", "program": "The DFT code and BoltzTraP2 26.3.1"}, "notes": ["A carrier's mass is the harmonic mean over directions.", "The distance to the next band is the least at one k-point, among the states within 0.1 eV of the edge.", "The moments are held in their order, which a real crystal may have lost at 300 K. Another order, even of nearly the same energy, can halve or double a heavy mass.", "Values are capped at 50 mₑ. A heavier mass is only rough, and the interpolation's noise can make it far too light.", "These masses can depend strongly on the U, and with the same U two codes differed by a quarter in one of our tests. Real carriers in such a crystal may hop as small polarons, which are left out.", "The remaining notes are on the crystal's structure and ground state.", "In our tests on five chlorides and bromides, the gap in r²SCAN with a U was up to 1.5 eV too narrow.", "r²SCAN+U+rVV10 can choose the wrong magnetic order, or give one to a crystal that really has none.", "With a U, an order of the d orbitals can distort a crystal far more than it really does."], "caution": "Some of these results are doubtful; see the notes after them.", "values": {"electron_mass_mₑ": 11, "electron_masses_by_direction_mₑ": {"along a": 4.1, "at 9° from the normal to the ac plane": "over 50", "at 2° from the normal to the ab plane": "over 50"}, "electron_density_of_states_mass_mₑ": 8.4, "effective_density_of_conduction_states_at_300_K_per_cm3": 6.2e+20, "distance_to_the_next_conduction_band_of_its_spin_eV": 0.11, "hole_mass_mₑ": 7.6, "hole_masses_by_direction_mₑ": {"at 2° from c": 5.0, "at 3° from the normal to the bc plane": 9.3, "at 3° from b": 11}, "hole_density_of_states_mass_mₑ": 9.7, "effective_density_of_valence_states_at_300_K_per_cm3": 7.6e+20, "distance_to_the_next_valence_band_of_its_spin_eV": 0.0}, "structure": {"cell": {"a": 6.621, "b": 6.721, "c": 10.066, "alpha": 90.93, "beta": 107.74, "gamma": 118.82}, "sites": [["K", "1a", 0, 0, 0], ["Na", "1a", 0.0168, 0.5073, 0.4998], ["Co", "1a", 0.5175, 0.7742, 0.2391], ["Co", "1a", 0.5203, 0.2763, 0.7579], ["Br", "1a", 0.1259, 0.2226, 0.6967], ["Br", "1a", 0.2475, 0.4501, 0.3064], ["Br", "1a", 0.37, 0.7246, 0.9936], ["Br", "1a", 0.48, 0.9331, 0.6693], ["Br", "1a", 0.5389, 0.1165, 0.3136], ["Br", "1a", 0.713, 0.3788, 0.0023], ["Br", "1a", 0.7749, 0.591, 0.6766], ["Br", "1a", 0.9101, 0.8234, 0.3275]], "relaxed_in": "r²SCAN+U+rVV10 (U = 2.3 eV on Co)", "starting_structure": "a calculated one from the Alexandria database"}, "ground_state": {"method": "r²SCAN+U+rVV10", "program": "dft", "energy_above_hull_meV_per_atom": 146, "magnetic_order": "antiferromagnetic"}, "notes_on_the_results": {"notes": ["Electrons: 4.09 mₑ along a, 67 at 9° from the normal to the ac plane and 200 at 2° from the normal to the ab plane, with a harmonic mean of 11.4. Their density-of-states mass, with all bands and valleys, is 8.45 mₑ. At the edge's own wavevector, the next band of its spin lies 0.20 eV higher. Among the states within 0.1 eV of the edge, that vertical distance falls to about 0.11 eV.", "The gap of these bands, 1.06 eV, is well under HSE06's, 2.09, but HSE06 can overstate the gaps of such compounds, so either may be the nearer.", "The magnetic cell is twice as large as the crystal's primitive cell. That folds the bands, so the next band can be the same one, brought from another wavevector.", "The remaining notes are on the crystal's structure and ground state.", "The crystal's relaxation began in space group R-3 with 12 atoms in the primitive cell, and didn't keep that symmetry."], "on_the_method": {"known_error": "We have no test on magnets or on bands as narrow as its electrons' and holes', whose masses depend strongly on the functional and the U, and whose real carriers often hop as small polarons."}}, "run_times": {"this_property": ["r²SCAN+U+rVV10 single point with band energies, 6 runs (24 atoms, 54 k-points, spin-polarised): from 20 s (bands at 1 k-point) to 2.9 min (bands at 320 k-points) on 16 vCPUs (AMD EPYC), summing to 10 min.", "BoltzTraP2, band interpolation and Boltzmann transport (24 atoms, 30 bands, 494 irreducible k-points): 8 s on 4 vCPUs (AMD EPYC).", "Together these used 2.7 vCPU-hours."]}}